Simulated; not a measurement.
{"formula": "Ca(H2PO2)2", "space_group": "C2/c", "property": "lattice thermal conductivity", "of": {"temperature_K": 300}, "method": {"name": "the phonons' Boltzmann equation by relaxation times, with three-phonon and isotope scattering, and wave-like tunnelling between branches, on forces from r²SCAN+rVV10", "program": "The DFT code and phono3py 4.13, with our own scripts for the force constants", "known_error": "In our tests near 300 K, some in PBEsol, crystals that were too anharmonic for this method or had imaginary modes came out at 0.3 to 4 times the measured value."}, "notes": ["The crystal is taken as perfectly ordered, and any mixing of its elements on one kind of site, as in a solid solution, would usually lower the conductivity, and greatly if their masses differ widely.", "Hydrogen's zero-point motion is large, and its effect on the force constants is left out. An element's sites are numbered in the order in which the structure lists them.", "Wavevectors q are in the reciprocal axes of the conventional cell.", "The remaining notes are on the crystal's structure and ground state.", "The gap in r²SCAN+rVV10 is typically 20 to 30% too narrow, by our tests."], "caution": "Some of these results are doubtful; see the notes after them.", "values": {"conductivity_W_per_m_K": null}, "structure": {"cell": {"a": 14.968, "b": 5.665, "c": 6.483, "beta": 102.4}, "sites": [["Ca", "4e", 0, 0.1712, 0.25], ["H", "8f", 0.1735, 0.2211, 0.9357], ["H", "8f", 0.2239, 0.3104, 0.6473], ["P", "8f", 0.1439, 0.3113, 0.7296], ["O", "8f", 0.0768, 0.1326, 0.6075], ["O", "8f", 0.1114, 0.439, 0.2406]], "relaxed_in": "r²SCAN+rVV10", "starting_structure": "a calculated one from the Materials Project"}, "ground_state": {"method": "r²SCAN+rVV10", "program": "dft", "energy_above_hull_meV_per_atom": 52, "magnetic_order": "none"}, "notes_on_the_results": {"notes": ["The conductivity isn't settled, since the fitted force constants give imaginary phonons, among them one of 11i cm⁻¹ at q = (1/2, 1/2, 0) (in the Brillouin zone of C2/c), with 44% of its kinetic energy on O (26% on O1 and 18% on O2), 30% on Ca and 22% on P, so the crystal may be unstable at 0 K in this method, though the error from the fit or the k-points can be as large in a soft mode.", "With the imaginary modes simply left out, phono3py gives 1.1 W/(m K) at 300 K, as a mean over directions, with principal values from 0.72 to 1.3. That is by relaxation times and tunnelling, and without four-phonon scattering. It may be far off, and counts as no value. In our test in DFT, five real crystals with modes of up to 110i cm⁻¹ came out at 0.3 to 1.9 times their measured conductivities.", "In its harmonic spectrum, by frozen waves, a mode at Γ or on the zone's boundary is too soft, beside the calculation's noise, to be sure of its frequency or that it's real."]}, "run_times": {"this_property": ["Drawing of randomly displaced supercells: 3 s on 4 vCPUs (AMD EPYC).", "r²SCAN+rVV10 single point, 74 runs: from 6 s (66 atoms, 4 k-points) to 19 s (110 atoms, 6 k-points) on 16 vCPUs, summing to 13 min.", "r²SCAN DFPT permittivity and Born charges with their ground state (22 atoms, 48 k-points, further k-points of its own for the field's response): 11 s on 16 vCPUs (AMD EPYC).", "phono3py, harmonic phonons, after a fit of force constants to given forces (22 atoms, 294 q-points): 1.7 min on 16 vCPUs (AMD EPYC).", "phono3py, phonon Boltzmann transport by relaxation times with three-phonon scattering, after a fit of force constants to given forces (22 atoms, 294 q-points): 4.8 min on 16 vCPUs (AMD EPYC).", "Together these used 5.3 vCPU-hours."]}}